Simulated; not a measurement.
{"formula": "BaAu2In2", "space_group": "I4/mmm", "property": "optical response and colour of a metal", "method": {"name": "r²SCAN", "program": "dft", "known_error": "In our tests on 21 metals, its reflectance near 633 nm missed the measured one by 4 percentage points in the median, but by 19 to 28 in copper, TiN and AuAl₂, and in an earlier test by 38 in VN."}, "notes": ["The spectrum is that of independent particles, without local fields or spin–orbit coupling. The free electrons' damping isn't calculated, but taken as 0.1 eV. The transitions between bands are smeared by 0.1 eV, and their lifetimes, which would smooth peaks and dips, are left out.", "A reflectance is a flat surface's at normal incidence, and the colour is that of its mirror reflection in daylight. They and ε are means over polarisations. The film is free-standing and has that mean ε, and the sunlight is AM1.5G. The sphere is far smaller than the wavelength, and a value for a range is a mean over photon energy.", "r²SCAN puts the filled d bands of Au too high, so any transitions from them begin too low, in a true metal by some tenths of an eV.", "The lowest plasmon is taken as the first energy at which ε₁ rises through zero with an ε₂ under 2, or under 5 if that zero is sharp. The strongest peak of energy loss can lie far higher. Over 8 eV ε₁ often grazes zero, so the plasmon can be many eV wide, and another zero could have counted. Its energy hasn't been tested against measurement."], "values": {"unscreened_plasma_energy_of_free_electrons_eV": 5.31, "least_unscreened_plasma_energy_over_polarisations_eV": 4.42, "polarisation_of_plasmon_and_onset": "across c", "lowest_plasmon_eV": 9.96, "interband_onset_eV": null, "reflectance_percent": {"450 nm": 48, "550 nm": 66, "633 nm": 65, "650 nm": 65}, "permittivity_at_633_nm": {"ε1": -10, "ε2": 16}, "interband_ε2": {"0.5 eV": 31, "0.75 eV": 20, "1 eV": 18, "1.25 eV": 28, "1.5 eV": 30, "2 eV": 15, "3 eV": 8.8, "5 eV": 5.3}, "plasmonic_quality_−ε1/ε2_at_633_nm": 0.63, "colour_CIELAB": {"L*": 84, "a*": -2, "b*": 14, "C*": 14}, "sunlight_absorbed_by_an_opaque_piece_percent": 36, "daylight_through_a_10_nm_film_percent": 34, "width_of_hyperbolic_range_eV": 0.0, "absorption_of_a_small_sphere_in_water_um2_per_um3": {"400 to 700 nm": 24, "700 to 1350 nm": 5.0}, "mean_interband_ε2_from_800_to_2500_nm": 25}, "structure": {"cell": {"a": 4.642, "c": 12.181}, "sites": [["Ba", "2a", 0, 0, 0], ["Au", "4e", 0, 0, 0.3839], ["In", "4d", 0, 0.5, 0.25]], "relaxed_in": "r²SCAN", "starting_structure": "a calculated one from the Alexandria database"}, "ground_state": {"method": "r²SCAN", "program": "dft", "energy_above_hull_meV_per_atom": 10, "magnetic_order": "none"}, "notes_on_the_results": {"notes": ["The free electrons' plasma energy is 5.31 eV (5.7 across c and 4.4 along c). The plasmon is given for light polarised across c, where the crystal conducts best. With the transitions between bands, the lowest plasmon lies at 9.96 eV, where that polarisation's ε₁ rises through zero and ε₂, with the free electrons' part, is 1.4. By axis, the lowest plasmons are: none under 8 eV across c and 7.51 eV (a zero at 0.91 eV is too damped) along c.", "Up to 8 eV, the mean ε₂ of the transitions between bands has a local peak of 33 at 1.4 eV. For light polarised across c, the ε₂ of the transitions between bands is already over 1 at 0.3 eV, the lowest energy that is looked at, so no onset is given. A clear window, in which it stays under 1 just above the plasmon, is looked for only where the plasmon lies under 5 eV.", "The absorption of a small sphere of it in water has no strong, clear peak between 0.5 and 5 eV, but rises to 87 μm² per μm³ by 5 eV. The sphere's plasmon needs ε₁ near −3.5 and a small ε₂.", "From 0.91 eV to 1.36 eV, ε₁ is negative for one polarisation and positive for another, and that is the widest of several such stretches. But to count as hyperbolic it has to be larger in size than ε₂ in both, and no such range is 0.05 eV wide. Within that stretch it comes nearest at 1.07 eV, where ε is −15 + 22i across c and 14 + 21i along c.", "The remaining notes are on the crystal's structure and ground state.", "The crystal lies 10 meV per atom above another structure of this formula, a measured one (COD 4308151) in space group Pnma."]}, "run_times": {"this_property": ["r²SCAN single point with independent-particle optics (5 atoms, 512 k-points, 81 bands, k·p interpolation between the k-points): 52 s on 4 vCPUs (AMD EPYC)."]}}